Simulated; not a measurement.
{"material": "AlN with Hf on 2.08% of the cation sites and C on 2.08% of the anion sites, stress-free", "wanted": "its permittivity, stiffness and piezoelectric constants", "series": ["AlN with 1 X on cation sites and 1 C on anion sites, in a cell of 48 formula units, stress-free: the element X changes", "Wurtzites with 1 Hf on cation sites and 1 C on anion sites, in a cell of 48 formula units, stress-free: the host changes", "AlN with n Hf on cation sites and n C on anion sites, in a cell of 48 formula units, stress-free: the number n changes"], "method": "Plane-wave PAW DFT in our DFT code, at 0 K, in a neutral periodic cell of 48 formula units, Al47HfCN47, with a smooth cutoff centred at 570 eV (510 in HSE06). Structures were searched with the learned potential PET-MAD, and relaxed on the forces of r²SCAN+rVV10. The cations are in one fixed quasi-random arrangement. Vacancies and guest anions are on the lowest sites that a search of the stress-free phase found. The cell's a and c are relaxed, and it keeps its hexagonal shape. Values in r²SCAN, PBEsol, LDA and HSE06 are each relaxed again in that functional, on its own lattice. Gaps are between the last filled and the first empty level on four k-points that include Γ, after a search for lower electronic states. Optical permittivities and Born charges are by perturbation theory, on k-points that our DFT code refines. The ions' harmonic response, the stiffness and the Berry phases are by finite differences on the k-point (¼, ¼, ¼), and in HSE06 on those four points.", "definitions": "Permittivities are relative and at fixed strain, stiffnesses are at fixed field, and piezoelectric constants are the proper ones. All are those of one domain, with no part from moving walls, hopping defects or a change of phase. Axis 3 is c, from a cation to the anion that it bonds along c, and the tensors are averaged about it. d33f = e33/C33 and e31f = e31 − e33·C13/C33 are a clamped film's, kt² = e33²/(e33² + ε₀·ε33·C33), and the sound speed is the longitudinal one at open circuit. The effective polar frequency is that at which one vibration with all the Born charges' strength would give the ions' part of the permittivity. The shifts are means along axis 3, for a field or a strain along it, and linearity is tested only there. Coordinations are Hoppe's effective ones.", "known_errors": ["Mean errors of r²SCAN+rVV10 against measurements at room temperature, with marks that were set beforehand: undoped wurtzites' stiffness, 5% on 15 values (mark 10%); undoped wurtzites' piezoelectric constants, 17% on 6 values (mark 20%); undoped wurtzites' static permittivity, 8% on 5 values (mark 15%); AlScN's stiffness, 5% on 14 values (mark 10%) and 8% on 6 changes with doping (mark 50%); AlScN's piezoelectric constants e, 10% on 11 values (mark 20%) and 22% on 2 changes with doping (mark 50%); AlScN's piezoelectric constants d, 13% on 7 values (mark 30%); d33 in wurtzite alloys other than AlScN, 57% on 4 values (mark 30%), which misses; their gain in d33, 37% on 6 changes with doping (mark 50%); AlN alloys' coupling, 36% on 7 values (mark 30%) and 65% on 2 changes with doping (mark 50%), which misses; AlN alloys' sound speed, 6% on 5 values (mark 7%) and 20% on 3 changes with doping (mark 50%); AlN alloys' static permittivity, 19% on 8 values (mark 20%); wurtzites' optical permittivity, 12% on 11 values (mark 10%) and 37% on 5 changes with doping (mark 50%), which misses.", "For AlN and its alloys alone, the sizes were off by these amounts: static permittivity −35 to +15% (9 values); constants e −13 to +24% (14 values); constants d −22 to +28% (9 values); coupling −4 to +94% (7 values); stiffness −16 to +14% (19 values); optical permittivity −6 to −3% (3 values).", "Most alloys' measured values are films' or resonators', and laboratories differ by up to about half, so that error may not all be the method's. Strained films, GaN's piezoelectric constants and hosts other than AlN, GaN and ZnO weren't checked against measurements.", "Against denser k-meshes, in three alloys, the semilocal permittivities, stiffnesses and e33 moved by 0.2% at most, and the shears' e by under 2%.", "In 8 polar cells VASP, along our DFT code's patterns of shifts, differed on average by 12.6% in the ions' part of ε33, 1.2% in e33 and 0.3% in C33.", "In 12 nitride alloys, the standard deviation between two or three quasi-random arrangements was 0 to 8% in e33, 1 to 12% in d33f and 0 to 5% in ε33."], "phases": {"wurtzite": {"static_permittivity_33": {"r²SCAN+rVV10": 10.16, "r²SCAN": 10.21, "PBEsol": 10.94, "LDA": 10.65, "HSE06": 10.15}, "static_permittivity_11": {"r²SCAN+rVV10": 7.96, "r²SCAN": 7.98, "PBEsol": 8.47, "LDA": 8.28, "HSE06": 7.92}, "optical_permittivity_33": {"r²SCAN+rVV10": 4.54, "r²SCAN": 4.52, "PBEsol": 4.95, "LDA": 4.85, "HSE06": 4.45}, "optical_permittivity_11": {"r²SCAN+rVV10": 4.31, "r²SCAN": 4.29, "PBEsol": 4.67, "LDA": 4.58, "HSE06": 4.23}, "e33_C_per_m2": {"r²SCAN+rVV10": 1.74, "r²SCAN": 1.7, "PBEsol": 1.83, "LDA": 1.88, "HSE06": 1.75}, "e31_C_per_m2": {"r²SCAN+rVV10": -0.64, "r²SCAN": -0.62, "PBEsol": -0.68, "LDA": -0.71, "HSE06": -0.64}, "e15_C_per_m2": {"r²SCAN+rVV10": -0.3, "r²SCAN": -0.28, "PBEsol": -0.32, "LDA": -0.34, "HSE06": -0.3}, "d33_pm_per_V": {"r²SCAN+rVV10": 6.1, "r²SCAN": 5.9, "PBEsol": 7.2, "LDA": 7.1, "HSE06": 6.3}, "d31_pm_per_V": {"r²SCAN+rVV10": -2.4, "r²SCAN": -2.3, "PBEsol": -2.9, "LDA": -2.8, "HSE06": -2.5}, "d15_pm_per_V": {"r²SCAN+rVV10": -2.4, "r²SCAN": -2.3, "PBEsol": -2.9, "LDA": -3.0, "HSE06": -2.5}, "d33f_pm_per_V": {"r²SCAN+rVV10": 4.7, "r²SCAN": 4.61, "PBEsol": 5.4, "LDA": 5.31, "HSE06": 4.77}, "e31f_C_per_m2": {"r²SCAN+rVV10": -1.15, "r²SCAN": -1.11, "PBEsol": -1.26, "LDA": -1.31, "HSE06": -1.17}, "thickness_coupling_kt2_percent": {"r²SCAN+rVV10": 8.3, "r²SCAN": 8.0, "PBEsol": 9.3, "LDA": 9.6, "HSE06": 8.5}, "C33_GPa": {"r²SCAN+rVV10": 369, "r²SCAN": 368, "PBEsol": 339, "LDA": 355, "HSE06": 366}, "C11_GPa": {"r²SCAN+rVV10": 400, "r²SCAN": 399, "PBEsol": 371, "LDA": 388, "HSE06": 399}, "C12_GPa": {"r²SCAN+rVV10": 144, "r²SCAN": 141, "PBEsol": 140, "LDA": 147, "HSE06": 144}, "C13_GPa": {"r²SCAN+rVV10": 109, "r²SCAN": 106, "PBEsol": 108, "LDA": 114, "HSE06": 110}, "C44_GPa": {"r²SCAN+rVV10": 123, "r²SCAN": 123, "PBEsol": 111, "LDA": 116, "HSE06": 123}, "sound_speed_along_c_km_per_s": {"r²SCAN+rVV10": 10.73, "r²SCAN": 10.72, "PBEsol": 10.37, "LDA": 10.52, "HSE06": 10.69}, "gap_eV": {"r²SCAN+rVV10": 4.32, "r²SCAN": 4.34, "PBEsol": 3.74, "LDA": 3.79, "HSE06": 5.11}, "lattice_constants_A": {"r²SCAN+rVV10": [3.121, 4.966], "r²SCAN": [3.125, 4.973], "PBEsol": [3.131, 4.974], "LDA": [3.106, 4.936], "HSE06": [3.123, 4.961]}, "what_explains_them_in_r²SCAN+rVV10": {"c_over_a": 1.591, "mean_u": 0.384, "least_and_most_buckling_of_a_column_A": [0.4, 0.59], "volume_per_cation_site_A3": 20.95, "density_g_per_cm3": 3.495, "by_element": {"Al": {"coordination": 4.0, "bond_A": 1.893, "bader_charge_e": 2.5, "born_charge_11_33_e": [2.54, 2.69], "shift_against_N_pm_per_MV_per_cm": 0.21, "shift_against_N_pm_per_percent_of_strain": 0.95}, "Hf": {"coordination": 4.1, "bond_A": 2.068, "bader_charge_e": 2.36, "born_charge_11_33_e": [3.41, 4.86], "shift_against_N_pm_per_MV_per_cm": 0.78, "shift_against_N_pm_per_percent_of_strain": 2.55}, "N": {"coordination": 4.0, "bond_A": 1.894, "bader_charge_e": -2.48, "born_charge_11_33_e": [-2.56, -2.72]}, "C": {"coordination": 4.0, "bond_A": 1.947, "bader_charge_e": -3.04, "born_charge_11_33_e": [-2.39, -3.26], "shift_against_N_pm_per_MV_per_cm": -0.29, "shift_against_N_pm_per_percent_of_strain": -0.83}}, "vacancies'_and_guest_anions'_sites": [{"what": "C", "bonded_sites": ["Al", "Al", "Al", "Al"], "nearest_dopant_A": 3.1}], "effective_polar_frequency_11_33_per_cm": [674, 579], "ions'_part_of_the_permittivity_33": {"linear": 5.63, "between fields of ±1 MV/cm": 5.62}, "with_the_ions_clamped": {"e33_C_per_m2": -0.42, "C33_GPa": 465}, "ions'_part_of_e33_C_per_m2": {"linear": 2.15, "between strains of ±0.5%": 2.16}}}}, "changes": {"from": "AlN, stress-free", "the wurtzite phase's static permittivity along c": {"r²SCAN+rVV10": 1.01, "r²SCAN": 1.04, "PBEsol": 1.15, "LDA": 1.12, "HSE06": 1.0, "methods_agree_on_the_sign": "yes"}, "the wurtzite phase's e33, in C/m²": {"r²SCAN+rVV10": 0.23, "r²SCAN": 0.24, "PBEsol": 0.24, "LDA": 0.24, "HSE06": 0.22, "methods_agree_on_the_sign": "yes"}, "the wurtzite phase's d33 with its plane clamped, in pm/V": {"r²SCAN+rVV10": 0.78, "r²SCAN": 0.8, "PBEsol": 0.92, "LDA": 0.88, "HSE06": 0.75, "methods_agree_on_the_sign": "yes"}, "the wurtzite phase's thickness coupling kt², in %": {"r²SCAN+rVV10": 1.5, "r²SCAN": 1.6, "PBEsol": 1.7, "LDA": 1.7, "HSE06": 1.4, "methods_agree_on_the_sign": "yes"}, "the wurtzite phase's C33, in GPa": {"r²SCAN+rVV10": -15, "r²SCAN": -16, "PBEsol": -15, "LDA": -16, "HSE06": -15, "methods_agree_on_the_sign": "yes"}}, "r²SCAN+rVV10_structure_of_the_wurtzite_phase": {"cell_A": [[9.364, 0.0, 0.0], [0.0, 10.813, 0.0], [0.0, 0.0, 9.933]], "fractional_positions": {"Al": "0.9997 0.0000 0.9996; 0.1663 0.2508 0.9997; 0.0010 0.1661 0.2493; 0.1653 0.4192 0.2502; 0.9946 0.9997 0.5025; 0.1631 0.2567 0.5020; 0.9998 0.1669 0.7511; 0.1666 0.4176 0.7511; 0.9995 0.4999 0.0003; 0.1663 0.7493 0.9997; 0.9982 0.6649 0.2503; 0.1583 0.9120 0.2464; 0.9976 0.4996 0.5012; 0.1625 0.7440 0.5021; 0.9991 0.6663 0.7512; 0.1670 0.9165 0.7509; 0.3333 0.0002 0.0103; 0.5004 0.2508 0.9997; 0.3333 0.1763 0.2464; 0.5014 0.4192 0.2502; 0.5035 0.2567 0.5021; 0.3333 0.1669 0.7507; 0.5000 0.4176 0.7511; 0.3333 0.5003 0.0011; 0.5004 0.7493 0.9997; 0.3333 0.6677 0.2496; 0.5083 0.9120 0.2464; 0.3333 0.5009 0.5000; 0.5042 0.7439 0.5021; 0.3333 0.6663 0.7511; 0.4997 0.9165 0.7509; 0.6670 0.0000 0.9996; 0.8333 0.2496 0.0013; 0.6656 0.1662 0.2493; 0.8333 0.4153 0.2501; 0.6720 0.9997 0.5025; 0.8333 0.2490 0.5000; 0.6669 0.1669 0.7511; 0.8333 0.4160 0.7510; 0.6672 0.4999 0.0003; 0.8333 0.7500 0.0008; 0.6684 0.6648 0.2503; 0.8333 0.9165 0.2502; 0.6691 0.4996 0.5012; 0.8333 0.7498 0.5003; 0.6676 0.6663 0.7512; 0.8333 0.9161 0.7515", "Hf": "0.3334 0.0005 0.4701", "N": "0.9963 0.0001 0.1900; 0.1638 0.2545 0.1903; 0.0014 0.1660 0.4420; 0.1647 0.4208 0.4418; 0.9997 0.0002 0.6929; 0.1660 0.2509 0.6926; 0.9998 0.1668 0.9418; 0.1667 0.4176 0.9416; 0.9982 0.4996 0.1912; 0.1640 0.7458 0.1903; 0.9970 0.6638 0.4417; 0.1481 0.9064 0.4403; 0.9993 0.4997 0.6923; 0.1663 0.7491 0.6927; 0.9992 0.6663 0.9416; 0.1672 0.9167 0.9422; 0.5028 0.2545 0.1903; 0.3333 0.1874 0.4402; 0.5020 0.4209 0.4418; 0.3334 0.0002 0.6875; 0.5006 0.2509 0.6927; 0.3333 0.1666 0.9422; 0.4999 0.4176 0.9416; 0.3333 0.5007 0.1924; 0.5027 0.7457 0.1903; 0.3333 0.6681 0.4420; 0.5186 0.9063 0.4403; 0.3333 0.5001 0.6913; 0.5004 0.7491 0.6927; 0.3333 0.6665 0.9417; 0.4995 0.9167 0.9422; 0.6704 0.0001 0.1900; 0.8333 0.2491 0.1925; 0.6651 0.1660 0.4420; 0.8333 0.4146 0.4418; 0.6670 0.0002 0.6930; 0.8333 0.2495 0.6912; 0.6669 0.1669 0.9418; 0.8333 0.4159 0.9419; 0.6685 0.4996 0.1912; 0.8333 0.7499 0.1921; 0.6696 0.6638 0.4417; 0.8333 0.9162 0.4418; 0.6673 0.4997 0.6923; 0.8333 0.7501 0.6915; 0.6674 0.6663 0.9416; 0.8333 0.9161 0.9414", "C": "0.3333 0.0005 0.2127"}}, "run_times": ["one phase's search with PET-MAD, and its r²SCAN+rVV10 relaxations in our DFT code, 2 runs (96 atoms): 329 to 354 s each on 8 vCPUs (Intel Xeon).", "r²SCAN+rVV10 relaxations and responses to fields and strains, for 1 phase, in our DFT code (96 atoms): 1,905 s on 16 vCPUs (Intel Xeon).", "the phases relaxed again in r²SCAN, in our DFT code, with steps from PET-MAD (96 atoms): 47 s on 8 vCPUs (AMD EPYC).", "r²SCAN relaxations and responses to fields and strains, for 1 phase, in our DFT code (96 atoms): 530 s on 16 vCPUs (Intel Xeon).", "the phases relaxed again in PBEsol, in our DFT code, with steps from PET-MAD (96 atoms): 46 s on 8 vCPUs (Intel Xeon).", "PBEsol relaxations and responses to fields and strains, for 1 phase, in our DFT code (96 atoms): 357 s on 16 vCPUs (Intel Xeon).", "the phases relaxed again in LDA, in our DFT code, with steps from PET-MAD (96 atoms): 42 s on 8 vCPUs (Intel Xeon).", "LDA relaxations and responses to fields and strains, for 1 phase, in our DFT code (96 atoms): 426 s on 16 vCPUs (Intel Xeon).", "HSE06 relaxations and responses to fields and strains, for 1 phase, in our DFT code (96 atoms): 6,180 s on 16 vCPUs (Intel Xeon)."]}